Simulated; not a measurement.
{"formula": "WMoS4", "space_group": "P-6m2", "property": "Seebeck coefficient against doping and temperature", "of": {"carriers": "holes"}, "method": {"name": "Boltzmann equation at a constant relaxation time, on HSE06's bands with spin–orbit coupling, as our own script fitted them to its levels and r²SCAN's", "program": "The DFT code and BoltzTraP2 26.3.1", "known_error": "In our tests on 16 doped crystals with gaps under 1 eV in r²SCAN, it missed 66 measured coefficients by 20 μV/K in the median, and nine in ten by under 70. Our checks add no k-points between the lines that a note describes, so a value can occasionally be off by several times what they show, above all where many bands cross near an edge, as in a supercell."}, "notes": ["Each mass is that of one parabolic band with as many holes and the same conductivity or Seebeck coefficient.", "The values without an axis are for grains of all orientations side by side.", "While one sign of carrier conducts, the coefficient depends on how the relaxation time changes with energy, and not on its length. The second set of values has scattering in proportion to the density of states, which in doped crystals missed measurements by more, nearly always falling short, and sometimes had the wrong sign.", "Doping only moves the Fermi level in the static crystal's bands, which is crude at 10²¹ per cm³. Phonon drag and polarons are left out, and whether the crystal can be so doped or so heated isn't calculated."], "caution": "The crystal's structure or ground state is in some doubt; see the notes after the results.", "values": {"net_doping_per_cm3": [1e+18, 1e+19, 1e+20, 1e+21], "seebeck_coefficient_microvolt_per_K": {"300 K": [443, 249, 89, 28], "600 K": [532, 336, 153, 56], "900 K": [588, 392, 204, 83]}, "seebeck_coefficient_with_scattering_by_density_of_states_microvolt_per_K": {"300 K": [397, 206, 58, 14], "600 K": [482, 286, 108, 27], "900 K": [532, 336, 150, 37]}, "seebeck_coefficient_by_axis_microvolt_per_K": {"a": {"300 K": [444, 251, 92, 27], "600 K": [540, 343, 164, 54], "900 K": [599, 404, 217, 80]}, "c": {"300 K": [439, 245, 79, 45], "600 K": [509, 312, 117, 96], "900 K": [543, 345, 148, 124]}}, "conductivity_over_relaxation_time_1e18_per_ohm_m_s": {"300 K": [0.041, 0.41, 3.9, 31], "600 K": [0.039, 0.39, 3.7, 31], "900 K": [0.037, 0.37, 3.5, 31]}, "conductivity_over_relaxation_time_by_axis_1e18_per_ohm_m_s": {"a": {"300 K": [0.045, 0.45, 4.4, 45], "600 K": [0.044, 0.44, 4.4, 44], "900 K": [0.044, 0.44, 4.3, 43]}, "c": {"300 K": [0.033, 0.33, 3.0, 3.0], "600 K": [0.029, 0.28, 2.5, 4.9], "900 K": [0.023, 0.23, 2.0, 6.7]}}, "undoped_seebeck_coefficient_microvolt_per_K": {"600 K": -92, "900 K": -67}, "undoped_seebeck_coefficient_with_scattering_by_density_of_states_microvolt_per_K": {"600 K": 582, "900 K": 435}, "undoped_seebeck_coefficient_by_axis_microvolt_per_K": {"a": {"600 K": -238, "900 K": -122}, "c": {"600 K": 803, "900 K": 250}}, "undoped_conductivity_over_relaxation_time_1e18_per_ohm_m_s": {"600 K": 1.5e-05, "900 K": 0.002}, "undoped_conductivity_over_relaxation_time_by_axis_1e18_per_ohm_m_s": {"a": {"600 K": 2e-05, "900 K": 0.0026}, "c": {"600 K": 6.4e-06, "900 K": 0.00091}}, "undoped_carriers_of_each_sign_per_cm3": {"600 K": 190000000000000.0, "900 K": 2.7e+16}, "fermi_level_below_the_valence_band_top_eV": {"300 K": [-0.07, 0.0, 0.11, 0.45], "600 K": [-0.19, -0.07, 0.09, 0.44], "900 K": [-0.34, -0.16, 0.05, 0.43]}, "conductivity_mass_in_electron_masses": {"300 K": [0.68, 0.69, 0.72, 0.91], "600 K": [0.72, 0.72, 0.76, 0.91], "900 K": [0.77, 0.77, 0.8, 0.91]}, "seebeck_mass_in_electron_masses": {"300 K": [0.67, 0.67, 0.68, 0.93], "600 K": [0.68, 0.68, 0.68, 0.95], "900 K": [0.7, 0.7, 0.72, 0.96]}, "highest_power_factor_over_relaxation_time_1e10_W_per_m_K2_s": {"300 K": 3.4, "600 K": 9.8, "900 K": 21}, "doping_at_that_power_factor_per_cm3": {"300 K": 4e+19, "600 K": 1e+21, "900 K": 1e+21}, "seebeck_coefficient_at_that_power_factor_microvolt_per_K": {"300 K": 137, "600 K": 56, "900 K": 83}, "with_a_coefficient_of_at_least_100_microvolt_per_K": {"highest_power_factor_over_relaxation_time_1e10_W_per_m_K2_s": {"600 K": 8.8, "900 K": 19}, "doping_at_that_power_factor_per_cm3": {"600 K": 1e+20, "900 K": 6e+20}, "seebeck_coefficient_at_that_power_factor_microvolt_per_K": {"600 K": 140, "900 K": 101}}, "gap_of_these_bands_eV": 1.34}, "structure": {"cell": {"a": 3.171, "c": 12.464}, "sites": [["W", "1a", 0, 0, 0], ["Mo", "1d", "1/3", "2/3", 0.5], ["S", "2g", 0, 0, 0.3751], ["S", "2h", "1/3", "2/3", 0.1253]], "relaxed_in": "r²SCAN+rVV10", "starting_structure": "a calculated one from the Alexandria database"}, "ground_state": {"method": "r²SCAN+rVV10", "program": "dft", "energy_above_hull_meV_per_atom": 0, "magnetic_order": "none"}, "notes_on_the_results": {"notes": ["The bands are r²SCAN's, corrected by a fit to HSE06's own levels at 50 k-points. Near the edges the fit misses a point that is left out of it by about 6 meV, on average.", "The bands have a gap of 1.34 eV, against a gap of 0.98 eV in r²SCAN with spin–orbit coupling.", "The sums count the calculated bands' states within 1.2 eV of the band edges, with BoltzTraP2's limit on the Fermi function's argument (fd._FD_XMAX) set to 60. For the second set, our script finds the mean squared velocity at each energy in bins of 0.005 meV, on up to eight randomly shifted k-meshes.", "BoltzTraP2 interpolated the bands from 351 k-points that symmetry leaves distinct, and misses further points near the edges by about 1 meV. The crystal's lattice planes lie up to 12.5 Å apart, so each k-point near a band edge was put on a line of 12 across the zone, at right angles to those planes. As a check, the sums were repeated with lines of half as many, and with a Fourier series that is smoother from one line to the next, each time with other random shifts. That changes the given tables of Seebeck coefficients and conductivities by 4% or less, with a coefficient's size taken as at least 86 μV/K and at most 500.", "The undoped values hang on the gap, and the coefficient above all on the assumption that electrons and holes have the same relaxation time. At 600 and 900 K the two sets disagree even in its sign, so the bands alone don't settle it. At 600 and 900 K they hold only for a perfect crystal, since a real one's defects can outnumber so few carriers. At 300 K so few carriers cross the gap that they aren't given.", "The highest power factor is sought among the dopings of 10¹⁷ to 10²¹ per cm³ that give the coefficient the carriers' own sign, and leave the Fermi level within 0.5 eV of the gap. At 600 and 900 K it is still rising at one of those limits. At 600 and 900 K its coefficient is under 100 μV/K in size, so the carriers' own conduction of heat would leave a poor thermoelectric.", "The remaining notes are on the crystal's structure and ground state.", "The crystal's relaxation began in space group P3m1 with 6 atoms in the primitive cell, and ended within 0.03 Å of the higher symmetry of space group P-6m2.", "At its size, the gap in r²SCAN+rVV10 is typically 20 to 40% too narrow, by our tests, and can be under half the real one."]}, "run_times": {"this_property": ["r²SCAN single point, 2 runs (6 atoms): 5 s (98 k-points) and 8 s (432 k-points) on 4 vCPUs (AMD EPYC).", "r²SCAN single point with band energies, 2 runs (6 atoms, 225 k-points): 5 s (bands at 17 k-points) and 13 s (bands at 179 k-points) on 4 vCPUs (AMD EPYC).", "r²SCAN+SOC single point with band energies, 4 runs (6 atoms, 225 k-points): from 12 s (bands at 50 k-points) to 60 s (bands at 115 k-points) on 16 vCPUs, summing to 2.3 min.", "r²SCAN+SOC single point with band energies, 3 runs (6 atoms, 225 k-points): from 13 s (bands at 15 k-points) to 17 s (bands at 16 k-points) on 4 vCPUs (AMD EPYC), summing to 46 s.", "Gaussian-process model of a hybrid's correction to the bands, 3 runs: 1 to 2 s each on 4 vCPUs (AMD EPYC), summing to 4 s.", "HSE06+SOC single point with band energies, 2 runs (6 atoms, 98 k-points, light settings): 68 s (bands at 15 k-points) and 82 s (bands at 19 k-points) on 16 vCPUs (AMD EPYC).", "BoltzTraP2, band interpolation and Boltzmann transport, 3 runs (6 atoms, 10 bands): from 17 s to 27 s (both of those: 351 irreducible k-points) on 4 vCPUs (AMD EPYC), summing to 66 s.", "Together these used 87 vCPU-minutes."]}}